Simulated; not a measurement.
{"fragment": "MoOCl3", "formula": "MoOCl3", "covered_by": "O*, 15 in the cell, or 12.1 a nm²", "face": "tetragonal MoSi₂(112)", "about": "Part of a network of reactions for the thermal atomic layer deposition of MoSi2 on itself. The slab was cut from the crystal at rev-vdW-DF2's lattice (a = 3.215, c = 7.867 Å), and is 8.3 Å thick, with its lowest 57% of atoms held and Si outermost. In rev-vdW-DF2 it had the lowest surface energy of 19 endings of 9 low-index faces that aren't polar, each in its smallest cell, at chemical potentials midway between those of the film's equilibria with its two neighbouring solids. In rev-vdW-DF2's tests of this slab with Cl, CO and an adatom, a finer k-mesh than the energies' moved an energy of adsorption by up to 0.02 eV (1.8%), a wider cell (where the site was the same) by 0.03 eV (2.3%), and more held layers by 0.09 eV (7.4%), where the percentages are of those energies' mean size. Its outer atoms shift off their symmetric places, in patterns that lie within 0.02 eV a cell of one another. The film is taken to be this form of the crystal, though it may grow in another, or be amorphous.", "method": "Plane-wave PAW DFT in our DFT code. rev-vdW-DF2 made the structures and vibrations, from starts that learned potentials proposed, and r²SCAN+rVV10, optB88-vdW and RPBE are single points on those structures. optB88-vdW is close kin to rev-vdW-DF2, so their agreement shows little. RPBE has no dispersion, so it binds large fragments too weakly, to the slab and to each other. A star marks what is adsorbed. Energies are electronic, with no zero-point energy unless they say so. PET-MAD ran with D3 dispersion. The slab is Mo24Si60, with its lowest 48 atoms held, in a cell of 1.24 nm² by 30 Å, with a dipole correction. Its k-mesh is 2×2 shifted for structures and 3×3 for energies, which are extrapolated from a Gaussian smearing of 0.2 eV. Each energy had a search for lower electronic states. rev-vdW-DF2's also tested for a magnet, and the other methods have spin only where it found one. In a bond or a structure the slab's atoms are marked (s) and the layer's (l), and z is from the slab's highest atom under the layer alone. Atoms count as bonded within 1.22 times the sum of their covalent radii plus 0.1 Å, and hollows of different stacking aren't told apart. Wavenumbers are with the slab held still, so by the reduced mass the stretch of a bond to one of its atoms is too low, by up to about half where that atom is much the lighter. The layer is held still too, so the stretch of a heavy atom's bond to one of its light atoms can be several times too low. The layer's copies are spectators, and whatever the equation names is added to them. Every structure has that same count, which stay whole on the slab but are arranged anew, and its energy is taken against the layer alone, as its own search arranged it, which needn't be the lowest way. What is added can squeeze the spectators into the rest of a small cell, which can cost more than on a wide face at this coverage. Only a metal atom that is added, bare or in a complex, may bond to spectators, and not if one of its ligands is their like. Any other bond to one counts as another species, and so as another step. Whether such a layer would form, or last at a process's temperature, isn't tested here.", "the_layer_alone_in_rev-vdW-DF2": {"copies_by_their_bonds": {"O to 2 Si": 9, "O to 1 Mo and 2 Si": 6}, "it_rebuilds_the_face": "It moves atoms of the slab by up to about 1.5 Å."}, "known_errors": ["Against 9 binding energies of H, O and small molecules on Ru, Rh and Ir, derived from measurements, the mean absolute error was 0.33 eV (29% of the mean size) in rev-vdW-DF2, 0.49 (43%) in r²SCAN+rVV10, 0.33 (29%) in optB88-vdW and 0.29 (25%) in RPBE. In rev-vdW-DF2, all of them were too strong. RPBE's error is mostly that of NH₃ and two alkanes, which it binds too weakly or not at all. In rev-vdW-DF2, 7 differences between them of over 0.2 eV (0.61 on average) were 25% off, and 100% had the right sign. So rev-vdW-DF2 missed our pass mark (0.2 eV and 25%, with differences under 50% off and 85% right in sign). Trends between faces are barely tested. No measured case had a halogen, a precursor or a large ligand, or was on Mo or a compound.", "In all 26 whole reactions that were checked against tabulated enthalpies (of metal halides, carbonyls and RuO₄), all four methods put the way from the gaseous precursor to the film too far uphill, by a mean 1.6 to 1.9 eV a molecule (47% to 57% of the mean size). Their spread doesn't show this error, and how it's shared among the steps is unknown.", "That check is of clean faces. Among spectators only two values were checked, water's binding among O on Ru and CO's barrier to burning among O on Rh (with 0.44 of a layer, against the measured 0.5), and the mean absolute error was 0.18 eV (20% of the mean size) in rev-vdW-DF2, 0.33 (37%) in r²SCAN+rVV10, 0.18 (21%) in optB88-vdW and 0.27 (30%) in RPBE. These are too few for a pass.", "A lower arrangement may exist. A fragment that is no step's reactant has seldom had such a start.", "Of 161 random states and tops on covered faces, a search twice as long from another seed found one lower by over 0.1 eV for 29 (18%), by 1.12 eV at most, and only a higher one for 25. It found one for 1 of the 2 that had none.", "In 14 random cases with no spin in the narrower cells, VASP's r²SCAN+rVV10 gave the saddles' heights over their two ends within 0.008 eV of this program's on average (1.0% of their mean size), and 0.04 eV at worst."], "search": "The learned potential PET-MAD relaxed 56 starts, and then 40 changes to the lowest. The starts brought the free molecule down onto the layer or into a hole in it, or took its poses from the clean face, so a lower form may lie behind a barrier. Some were set aside, as it bonded to a spectator (23 starts); it broke up (7 starts); one of the slab's atoms left its site (6 starts). Another learned potential relaxed the lowest again. DFT relaxed 3 of the proposed structures.", "reaction": "MoOCl3(g) → MoOCl3*", "its_energy_eV": {"covered": {"rev-vdW-DF2": -0.61, "r²SCAN+rVV10": -0.7, "optB88-vdW": -0.81, "RPBE": 0.39, "range": "1.20 eV, 191% of their mean size (0.20 eV without RPBE)", "signs": "differ, but only by RPBE's"}, "clean": {"rev-vdW-DF2": -3.14, "r²SCAN+rVV10": -3.37, "optB88-vdW": -3.08, "RPBE": -1.42}}, "rise_from_the_clean_face_eV": {"rev-vdW-DF2": 2.53, "r²SCAN+rVV10": 2.67, "optB88-vdW": 2.27, "RPBE": 1.81, "range": "0.86 eV, 37% of their mean size (0.40 eV without RPBE)", "signs": "agree"}, "in_rev-vdW-DF2": {"bonded": "Cl to 1 Si", "bonded_on_the_clean_face": "Mo to 2 Mo and 5 Si; Cl to 1 Si (×2); O to 1 Mo and 1 Si", "bonds_to_the_slab_Å": {"Cl2–Si(s)": [2.51]}, "own_bonds_Å": {"Mo1–Cl2": 2.35, "Mo1–Cl3": 2.29, "Mo1–Cl4": 2.25, "Mo1–O5": 1.67}, "bader_charge_e": -0.14, "bader_charges_e": {"Mo1": 1.97, "Cl2": -0.52, "Cl3": -0.47, "Cl4": -0.42, "O5": -0.69}, "work_function_eV": {"the_layer_alone": 5.82, "with_it": 5.59}, "moment_of_the_cell_μB": 1.23, "wavenumbers_cm-1": "17 26 36 52 59 68 96 111 142 159 208 322 365 428 1000", "to_the_nearest_spectators_Å": ["Cl2–O(l) 2.99", "Cl2–O(l) 3.03", "Cl2–O(l) 3.04"], "structure_Å": "Mo1 0.00 0.00 3.47; Cl2 -1.56 1.00 2.02; Cl3 0.34 -1.84 2.15; Cl4 1.90 1.13 3.85; O5 -0.83 -0.49 4.83; Si(s) -0.44 1.46 -0.18; O(l) 0.97 1.81 0.64; O(l) -4.13 0.63 0.48; O(l) -1.31 2.88 -0.35"}, "notes": ["MoOCl3* is bound differently on the clean face (Mo to 2 Mo and 5 Si; Cl to 1 Si (×2); O to 1 Mo and 1 Si), so the two faces' values are of unlike states."], "doubts": ["Some of these results are doubtful; see the notes after them."], "notes_on_the_results": {"doubts": ["MoOCl3*, with the layer, moves an atom of the slab by about 1.45 Å, so it doesn't simply lie on the face as that was cut.", "On PET-MAD 13 of 56 starts of MoOCl3* broke up, so it may split where it reaches the slab, as most of those starts put it in a ready hole in the layer. Its state is only the lowest that stayed whole.", "In rev-vdW-DF2 1 of 4 starts of MoOCl3* on the clean face didn't stay as they were. The lowest of those became MoOCl2* + Cl*, 0.01 eV below the given state, which may be short-lived.", "On PET-MAD 13 of 112 starts of MoOCl3* on the clean face broke up, so it may split as it lands. Its state is only the lowest that stayed whole."]}, "run_times": ["a search for a fragment's layers with the learned potential PET-MAD (105 atoms): 2,355 s on 16 vCPUs (AMD EPYC).", "anneals by molecular dynamics, and relaxations with a learned potential, and not DFT (99 atoms): 109 s on one shared H100.", "relaxations with a learned potential, and not DFT, 2 runs (99 to 104 atoms): 1 s each on one shared H100.", "rev-vdW-DF2 relaxation of a slab in our DFT code, 8 runs (99 to 104 atoms): 56 to 1,007 s each on 16 vCPUs (AMD EPYC, Intel Xeon).", "rev-vdW-DF2 single point on a slab in our DFT code, with a search for lower electronic states, 3 runs (99 atoms): 22 to 224 s each on 16 vCPUs (AMD EPYC).", "a search for a fragment's poses with the learned potential PET-MAD (89 atoms): 1,232 s on 16 vCPUs (AMD EPYC).", "a search for a fragment's poses among spectators with the learned potential PET-MAD (104 atoms): 729 s on 16 vCPUs (AMD EPYC).", "r²SCAN+rVV10 single point on a slab in our DFT code, with a search for lower electronic states (99 atoms): 141 s on 16 vCPUs (AMD EPYC).", "optB88-vdW single point on a slab in our DFT code, with a search for lower electronic states (99 atoms): 59 s on 16 vCPUs (AMD EPYC).", "RPBE single point on a slab in our DFT code, with a search for lower electronic states (99 atoms): 96 s on 16 vCPUs (Intel Xeon).", "rev-vdW-DF2 single point on a slab in our DFT code, with a search for lower electronic states (104 atoms): 539 s on 32 vCPUs (Intel Xeon).", "rev-vdW-DF2 force constants of an adsorbate by finite differences in our DFT code (104 atoms): 1,578 s on 16 vCPUs (Intel Xeon).", "r²SCAN+rVV10 single point on a slab in our DFT code, with a search for lower electronic states (104 atoms): 958 s on 32 vCPUs (Intel Xeon).", "optB88-vdW single point on a slab in our DFT code, with a search for lower electronic states (104 atoms): 394 s on 32 vCPUs (Intel Xeon).", "RPBE single point on a slab in our DFT code, with a search for lower electronic states (104 atoms): 466 s on 32 vCPUs (Intel Xeon)."]}